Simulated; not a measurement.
{"material": "amorphous Si₁O₀.₈N₀.₈ on InAs", "family": "amorphous insulators on silicon, germanium and other cubic channels", "design": {"channel": "InAs", "host": "Si", "guest": null, "share": 0.4, "nitrogen": 0.5}, "what": "one periodic stack of amorphous Si₁O₀.₈N₀.₈ and InAs(001), with two interfaces", "formula": "In48As40N62O63Si72", "method": "A stack is periodic, with two abrupt interfaces on InAs(001), and has no native oxide, interlayer, hydrogen or fixed charge. Both of the channel's faces end in In. The insulator has just enough extra anions to take the electrons of the faces' cut bonds. The insulator was melted and quenched between the faces by the learned potential PET-MAD, with every mass set to 25 u, under restraints that keep the channel whole, its back bonds free of anions, the anions apart and the film unpolarised. Then r²SCAN relaxed it for up to about eight steps at one k-point, with the channel's inner planes held, and lined up the two sides by the potentials at their atoms. The insulator's edges are medians over 5 cells of the glass alone, which PET-MAD quenched and r²SCAN relaxed. They are from PBE0 with 1/ε∞ of exact exchange, in one snapshot of PET-MAD's zero-point and 300 K vibrations. The channel's edges are HSE06's at r²SCAN's lattice, with the valence edge raised as spin–orbit coupling raises r²SCAN's. The code is our DFT code, but for the channel's lattice and spin–orbit shift and the glass's ε∞, which are VASP's.", "check_against_measurements": {"summary": "This method failed its check, against internal photoemission from one group on 12 channels and photoemission from seven groups on silicon. Between channels, a change in the insulator's conduction edge over the channel's valence edge was 0.68 eV off (root mean square), where 0.5 was allowed and predicting no change gives 0.70. A change of insulator was 0.69 eV off for electrons, against 0.64, and 0.87 for holes, against 0.92. Without silica, both were about twice as far off as predicting no change. Against internal photoemission, the conduction edges of insulators other than silica lay 0.5 eV too low on silicon, on average, and 0.5 eV too high on germanium. Barriers for holes were 0.7 eV too high on average, and Al₂O₃'s and HfO₂'s on silicon 0.9 to 2.3 eV too high. Nine of the alloy channels weren't compared, SiGe among them. The channel's gap, which the barrier for electrons subtracts, is unchecked, as are the density, the permittivity and the bonds.", "properties": {}}, "caveats": ["The potential feels no long-range field, and it sets where the ions near the interface end up, and so the interface's dipole. Melting eight pairs again in r²SCAN moved their mean barriers by up to 0.7 eV, and the standard errors leave that out.", "A stack has a gap if r²SCAN gives it over 0.3 eV at its one k-point. The others are averaged in, and the mean is unsound if they are the majority.", "By our own rule, a cell is partly crystallised if its cations' strongest Bragg peak is over half a perfect crystal's. Glassy ones have 0.15 to 0.4 of it, and some lie between.", "The hybrid's gaps of these glasses can miss those of real films by about 2 eV either way. Silica's is 9.9 eV against a measured 8.9 (Afanas'ev and Stesmans, 2000)."], "this_stack": {"electron_barrier_ev": 4.597, "hole_barrier_ev": 1.595, "r2scan_gap_at_one_k_point_ev": 0.039}, "mean_of_all_stacks": {"electron_barrier_ev": 4.072, "hole_barrier_ev": 2.12, "percent_with_a_gap": 50.0}, "partly_crystallised": false, "strongest_bragg_peak_of_the_cations": 0.153, "mean_atom_of_the_channel_faces": {"bonds_to_insulator_anions": 1.812, "bonds_to_insulator_cations": 0.125, "bonds_along_the_face": 0.0, "share_with_under_four_bonds": 0.375}, "largest_force_left_ev_angstrom": 0.438, "quench_ps": 13.8, "structure_from_learned_potential": {"lattice_angstrom": [[12.219, 0.0, 0.0], [0.0, 12.219, 0.0], [0.0, 0.0, 35.746]], "sites_fractional": [["In", 0.9473, 0.9509, 0.4175], ["In", 0.2794, 0.3457, 0.4554], ["In", 0.0395, 0.4949, 0.4403], ["In", 0.2814, 0.765, 0.4363], ["In", 0.4818, 0.9951, 0.4164], ["In", 0.7226, 0.2957, 0.439], ["In", 0.498, 0.5307, 0.4135], ["In", 0.7403, 0.7298, 0.4073], ["As", 0.1478, 0.378, 0.3887], ["As", 0.3562, 0.1416, 0.3879], ["As", 0.1299, 0.868, 0.3906], ["As", 0.3562, 0.6447, 0.378], ["As", 0.6222, 0.3843, 0.3819], ["As", 0.8669, 0.1394, 0.3926], ["As", 0.633, 0.8905, 0.3766], ["As", 0.8916, 0.6012, 0.383], ["In", 0.0089, 0.2522, 0.3464], ["In", 0.2533, 0.0042, 0.3433], ["In", 0.0023, 0.745, 0.3427], ["In", 0.2465, 0.4987, 0.34], ["In", 0.493, 0.242, 0.3426], ["In", 0.7634, 0.0174, 0.3401], ["In", 0.5027, 0.7564, 0.3399], ["In", 0.7539, 0.5005, 0.3393], ["As", 0.125, 0.125, 0.2991], ["As", 0.375, 0.375, 0.2991], ["As", 0.125, 0.625, 0.2991], ["As", 0.375, 0.875, 0.2991], ["As", 0.625, 0.125, 0.2991], ["As", 0.875, 0.375, 0.2991], ["As", 0.625, 0.625, 0.2991], ["As", 0.875, 0.875, 0.2991], ["In", 0.0, 0.0, 0.2564], ["In", 0.25, 0.25, 0.2564], ["In", 0.0, 0.5, 0.2564], ["In", 0.25, 0.75, 0.2564], ["In", 0.5, 0.0, 0.2564], ["In", 0.75, 0.25, 0.2564], ["In", 0.5, 0.5, 0.2564], ["In", 0.75, 0.75, 0.2564], ["As", 0.125, 0.375, 0.2136], ["As", 0.375, 0.125, 0.2136], ["As", 0.125, 0.875, 0.2136], ["As", 0.375, 0.625, 0.2136], ["As", 0.625, 0.375, 0.2136], ["As", 0.875, 0.125, 0.2136], ["As", 0.625, 0.875, 0.2136], ["As", 0.875, 0.625, 0.2136], ["In", 0.0, 0.25, 0.1709], ["In", 0.25, 0.0, 0.1709], ["In", 0.0, 0.75, 0.1709], ["In", 0.25, 0.5, 0.1709], ["In", 0.5, 0.25, 0.1709], ["In", 0.75, 0.0, 0.1709], ["In", 0.5, 0.75, 0.1709], ["In", 0.75, 0.5, 0.1709], ["As", 0.125, 0.125, 0.1282], ["As", 0.375, 0.375, 0.1282], ["As", 0.125, 0.625, 0.1282], ["As", 0.375, 0.875, 0.1282], ["As", 0.625, 0.125, 0.1282], ["As", 0.875, 0.375, 0.1282], ["As", 0.625, 0.625, 0.1282], ["As", 0.875, 0.875, 0.1282], ["In", 0.9951, 0.0085, 0.085], ["In", 0.2374, 0.2569, 0.0784], ["In", 0.0058, 0.4939, 0.0847], ["In", 0.2431, 0.7509, 0.0834], ["In", 0.4801, 0.0187, 0.0872], ["In", 0.7471, 0.2552, 0.0853], ["In", 0.4968, 0.4947, 0.0852], ["In", 0.7487, 0.7549, 0.0879], ["As", 0.1193, 0.396, 0.0309], ["As", 0.3771, 0.1343, 0.0352], ["As", 0.1149, 0.8828, 0.0424], ["As", 0.3677, 0.6158, 0.0431], ["As", 0.6182, 0.3699, 0.0399], ["As", 0.8726, 0.1373, 0.0398], ["As", 0.6196, 0.8934, 0.0542], ["As", 0.8864, 0.6385, 0.0476], ["In", 0.9455, 0.302, 0.9972], ["In", 0.2777, 0.9657, 0.0023], ["In", 0.9643, 0.7942, 0.9991], ["In", 0.3037, 0.567, 0.9738], ["In", 0.5567, 0.2024, 0.9887], ["In", 0.7256, 0.0147, 0.0053], ["In", 0.5061, 0.7633, 0.0142], ["In", 0.7198, 0.5457, 0.0188], ["O", 0.5894, 0.4847, 0.6815], ["Si", 0.2219, 0.3586, 0.7069], ["O", 0.5059, 0.3014, 0.946], ["Si", 0.9793, 0.2701, 0.7005], ["Si", 0.8959, 0.7112, 0.4757], ["Si", 0.3942, 0.6745, 0.6753], ["Si", 0.0127, 0.4564, 0.8973], ["O", 0.8043, 0.5754, 0.5338], ["N", 0.467, 0.7865, 0.6729], ["Si", 0.3296, 0.4526, 0.6361], ["Si", 0.919, 0.529, 0.8121], ["N", 0.6166, 0.1634, 0.4563], ["N", 0.4184, 0.4767, 0.4641], ["O", 0.7959, 0.6208, 0.4648], ["Si", 0.7874, 0.2528, 0.6557], ["Si", 0.1322, 0.9253, 0.7573], ["N", 0.407, 0.4667, 0.812], ["O", 0.2286, 0.9245, 0.9474], ["N", 0.9009, 0.5238, 0.9156], ["Si", 0.5174, 0.0758, 0.5652], ["O", 0.417, 0.5204, 0.5299], ["O", 0.6993, 0.0929, 0.7475], ["Si", 0.3087, 0.1639, 0.6524], ["N", 0.301, 0.2505, 0.6915], ["Si", 0.0848, 0.3766, 0.5215], ["Si", 0.4636, 0.1494, 0.8421], ["O", 0.4616, 0.6111, 0.7159], ["O", 0.5236, 0.1463, 0.8005], ["Si", 0.8831, 0.9357, 0.813], ["Si", 0.7966, 0.6871, 0.7103], ["O", 0.7555, 0.9954, 0.4915], ["N", 0.5603, 0.2097, 0.5799], ["N", 0.9589, 0.3399, 0.5321], ["N", 0.4404, 0.1427, 0.6414], ["O", 0.5226, 0.0682, 0.8717], ["Si", 0.7912, 0.4408, 0.9248], ["O", 0.0271, 0.5266, 0.6569], ["Si", 0.0925, 0.4664, 0.7441], ["Si", 0.5077, 0.4529, 0.5031], ["Si", 0.9099, 0.6636, 0.9251], ["N", 0.7904, 0.8531, 0.7986], ["N", 0.1014, 0.5896, 0.7212], ["Si", 0.8111, 0.1177, 0.7238], ["N", 0.0362, 0.1643, 0.6739], ["O", 0.6936, 0.3212, 0.6325], ["Si", 0.5879, 0.8416, 0.6811], ["Si", 0.4754, 0.4072, 0.8459], ["Si", 0.5272, 0.4816, 0.7229], ["N", 0.6425, 0.672, 0.9852], ["Si", 0.0778, 0.7296, 0.5811], ["Si", 0.5061, 0.205, 0.4863], ["N", 0.153, 0.6393, 0.6065], ["N", 0.9851, 0.8834, 0.8422], ["O", 0.8813, 0.7876, 0.6992], ["O", 0.154, 0.0237, 0.7269], ["N", 0.255, 0.6718, 0.6865], ["Si", 0.7335, 0.3682, 0.8394], ["O", 0.3512, 0.1858, 0.7574], ["Si", 0.4138, 0.0949, 0.7807], ["Si", 0.2324, 0.7376, 0.7972], ["Si", 0.4929, 0.2465, 0.6199], ["O", 0.6612, 0.8707, 0.6426], ["N", 0.8068, 0.867, 0.9901], ["O", 0.5122, 0.162, 0.7145], ["O", 0.0156, 0.0501, 0.6092], ["O", 0.4267, 0.9744, 0.761], ["O", 0.9523, 0.6882, 0.5731], ["O", 0.6054, 0.8685, 0.8809], ["Si", 0.6021, 0.9731, 0.8541], ["N", 0.2292, 0.4205, 0.7513], ["N", 0.6051, 0.5491, 0.757], ["O", 0.0153, 0.7032, 0.8903], ["N", 0.0094, 0.315, 0.8993], ["O", 0.1725, 0.2975, 0.5453], ["N", 0.7939, 0.3971, 0.4821], ["O", 0.5603, 0.6777, 0.9133], ["Si", 0.7522, 0.5254, 0.4949], ["N", 0.8837, 0.1677, 0.8766], ["Si", 0.5654, 0.678, 0.7398], ["O", 0.0036, 0.8929, 0.7496], ["Si", 0.1481, 0.5687, 0.6749], ["Si", 0.764, 0.8098, 0.6249], ["N", 0.796, 0.4658, 0.8101], ["N", 0.1999, 0.8022, 0.7545], ["N", 0.432, 0.8536, 0.4442], ["O", 0.5006, 0.764, 0.7668], ["O", 0.0832, 0.096, 0.8644], ["O", 0.0547, 0.2757, 0.827], ["N", 0.83, 0.5032, 0.6207], ["O", 0.9053, 0.2073, 0.733], ["O", 0.3859, 0.2191, 0.4697], ["Si", 0.3105, 0.82, 0.9453], ["O", 0.2284, 0.0585, 0.6598], ["O", 0.4882, 0.5236, 0.9578], ["N", 0.7436, 0.7235, 0.5865], ["N", 0.4536, 0.3777, 0.6283], ["N", 0.8377, 0.3245, 0.9505], ["N", 0.792, 0.7216, 0.9289], ["O", 0.8199, 0.6665, 0.7553], ["O", 0.4522, 0.2736, 0.8543], ["Si", 0.7384, 0.6115, 0.6172], ["Si", 0.806, 0.1279, 0.8376], ["O", 0.6893, 0.6564, 0.8124], ["O", 0.6876, 0.5029, 0.9415], ["N", 0.8951, 0.0692, 0.8087], ["Si", 0.1148, 0.6589, 0.9256], ["N", 0.3686, 0.8213, 0.9889], ["O", 0.5857, 0.6779, 0.4311], ["O", 0.0601, 0.2703, 0.6069], ["Si", 0.5951, 0.5977, 0.9471], ["O", 0.0003, 0.4741, 0.8499], ["N", 0.8507, 0.8269, 0.4475], ["O", 0.4596, 0.6892, 0.49], ["N", 0.2464, 0.642, 0.4817], ["O", 0.4617, 0.4458, 0.8903], ["N", 0.4104, 0.5704, 0.642], ["Si", 0.7624, 0.8637, 0.4858], ["N", 0.3534, 0.0737, 0.8244], ["N", 0.7441, 0.203, 0.5217], ["Si", 0.9434, 0.8994, 0.7087], ["Si", 0.9945, 0.171, 0.6272], ["Si", 0.9983, 0.9273, 0.6262], ["O", 0.8632, 0.1911, 0.624], ["O", 0.2024, 0.4457, 0.8232], ["N", 0.9157, 0.666, 0.8214], ["O", 0.1165, 0.5274, 0.912], ["O", 0.7674, 0.6965, 0.6516], ["Si", 0.5296, 0.4942, 0.6405], ["Si", 0.4641, 0.8726, 0.7876], ["Si", 0.0198, 0.7426, 0.8434], ["N", 0.8419, 0.7822, 0.5146], ["N", 0.5429, 0.3219, 0.5121], ["Si", 0.6214, 0.0923, 0.709], ["Si", 0.8692, 0.2758, 0.9056], ["Si", 0.1266, 0.6367, 0.5077], ["N", 0.0345, 0.934, 0.6728], ["O", 0.1266, 0.7386, 0.5378], ["Si", 0.2924, 0.486, 0.7894], ["N", 0.1584, 0.9761, 0.8007], ["O", 0.2614, 0.2174, 0.6126], ["Si", 0.8006, 0.7206, 0.797], ["N", 0.2749, 0.6231, 0.7738], ["N", 0.017, 0.6434, 0.4764], ["N", 0.8839, 0.346, 0.6745], ["O", 0.7447, 0.242, 0.8247], ["Si", 0.2763, 0.9613, 0.8271], ["Si", 0.6384, 0.2732, 0.5454], ["O", 0.3442, 0.8436, 0.8117], ["N", 0.1225, 0.3802, 0.4755], ["Si", 0.7281, 0.4202, 0.6029], ["N", 0.0783, 0.3549, 0.7144], ["O", 0.4134, 0.8345, 0.9147], ["N", 0.4564, 0.3735, 0.7297], ["O", 0.2079, 0.9352, 0.865], ["N", 0.2346, 0.4531, 0.6714], ["N", 0.1473, 0.7217, 0.8313], ["O", 0.8713, 0.8852, 0.6219], ["Si", 0.1816, 0.2987, 0.5906], ["Si", 0.016, 0.2087, 0.8646], ["Si", 0.5432, 0.8108, 0.9148], ["O", 0.5924, 0.9662, 0.6994], ["Si", 0.2111, 0.6752, 0.7326], ["O", 0.8611, 0.0006, 0.7127], ["Si", 0.5278, 0.7656, 0.4611], ["O", 0.6185, 0.527, 0.4972], ["Si", 0.3707, 0.59, 0.4927], ["Si", 0.4407, 0.4094, 0.9337], ["N", 0.5486, 0.0986, 0.5173], ["Si", 0.8294, 0.3248, 0.5238], ["N", 0.6297, 0.5249, 0.6091], ["Si", 0.4136, 0.2493, 0.7226], ["N", 0.0138, 0.4659, 0.7831], ["N", 0.7301, 0.1615, 0.6854], ["Si", 0.6787, 0.1045, 0.4961], ["O", 0.5515, 0.9207, 0.8161], ["Si", 0.082, 0.4024, 0.8188], ["Si", 0.6653, 0.5284, 0.8008], ["O", 0.316, 0.4176, 0.9484], ["O", 0.8418, 0.5648, 0.6955], ["N", 0.2407, 0.4272, 0.5983], ["N", 0.2428, 0.6951, 0.9371], ["Si", 0.8995, 0.487, 0.6634], ["N", 0.6592, 0.7416, 0.7115], ["O", 0.6359, 0.8244, 0.4802], ["N", 0.7313, 0.3706, 0.5591], ["O", 0.7171, 0.0351, 0.8512], ["Si", 0.0916, 0.9761, 0.8442], ["Si", 0.116, 0.0476, 0.6841], ["N", 0.1241, 0.517, 0.5361], ["N", 0.7744, 0.3639, 0.8853], ["Si", 0.1729, 0.5327, 0.5799], ["O", 0.613, 0.8537, 0.9516], ["Si", 0.7271, 0.7842, 0.9633], ["Si", 0.8353, 0.6955, 0.5522], ["N", 0.0131, 0.6815, 0.9573], ["N", 0.6101, 0.4318, 0.8318], ["O", 0.0735, 0.848, 0.601]]}, "structure_after_r2scan": {"lattice_angstrom": [[12.219, 0.0, 0.0], [0.0, 12.219, 0.0], [0.0, 0.0, 35.746]], "sites_fractional": [["In", 0.9501, 0.9432, 0.4199], ["In", 0.2847, 0.3258, 0.4535], ["In", 0.0469, 0.4801, 0.4419], ["In", 0.2885, 0.7612, 0.438], ["In", 0.496, 0.0002, 0.4226], ["In", 0.7277, 0.2756, 0.4392], ["In", 0.503, 0.5223, 0.4138], ["In", 0.7437, 0.7265, 0.4068], ["As", 0.1484, 0.373, 0.3876], ["As", 0.3613, 0.137, 0.39], ["As", 0.1324, 0.8643, 0.3914], ["As", 0.3606, 0.6396, 0.3792], ["As", 0.6273, 0.3756, 0.383], ["As", 0.8696, 0.1336, 0.3937], ["As", 0.6337, 0.8893, 0.3782], ["As", 0.8943, 0.5976, 0.3822], ["In", 0.007, 0.2511, 0.3464], ["In", 0.2531, 0.0039, 0.3448], ["In", 0.0022, 0.7448, 0.3431], ["In", 0.2471, 0.4992, 0.3404], ["In", 0.492, 0.2412, 0.3436], ["In", 0.7622, 0.016, 0.341], ["In", 0.5025, 0.7564, 0.3411], ["In", 0.7528, 0.4993, 0.3399], ["As", 0.125, 0.125, 0.2991], ["As", 0.375, 0.375, 0.2991], ["As", 0.125, 0.625, 0.2991], ["As", 0.375, 0.875, 0.2991], ["As", 0.625, 0.125, 0.2991], ["As", 0.875, 0.375, 0.2991], ["As", 0.625, 0.625, 0.2991], ["As", 0.875, 0.875, 0.2991], ["In", 0.0, 0.0, 0.2564], ["In", 0.25, 0.25, 0.2564], ["In", 0.0, 0.5, 0.2564], ["In", 0.25, 0.75, 0.2564], ["In", 0.5, 0.0, 0.2564], ["In", 0.75, 0.25, 0.2564], ["In", 0.5, 0.5, 0.2564], ["In", 0.75, 0.75, 0.2564], ["As", 0.125, 0.375, 0.2136], ["As", 0.375, 0.125, 0.2136], ["As", 0.125, 0.875, 0.2136], ["As", 0.375, 0.625, 0.2136], ["As", 0.625, 0.375, 0.2136], ["As", 0.875, 0.125, 0.2136], ["As", 0.625, 0.875, 0.2136], ["As", 0.875, 0.625, 0.2136], ["In", 0.0, 0.25, 0.1709], ["In", 0.25, 0.0, 0.1709], ["In", 0.0, 0.75, 0.1709], ["In", 0.25, 0.5, 0.1709], ["In", 0.5, 0.25, 0.1709], ["In", 0.75, 0.0, 0.1709], ["In", 0.5, 0.75, 0.1709], ["In", 0.75, 0.5, 0.1709], ["As", 0.125, 0.125, 0.1282], ["As", 0.375, 0.375, 0.1282], ["As", 0.125, 0.625, 0.1282], ["As", 0.375, 0.875, 0.1282], ["As", 0.625, 0.125, 0.1282], ["As", 0.875, 0.375, 0.1282], ["As", 0.625, 0.625, 0.1282], ["As", 0.875, 0.875, 0.1282], ["In", 0.0023, 0.0013, 0.085], ["In", 0.2356, 0.2608, 0.0803], ["In", 0.0118, 0.4868, 0.0849], ["In", 0.2488, 0.7462, 0.0835], ["In", 0.4838, 0.0164, 0.0873], ["In", 0.7547, 0.2461, 0.0861], ["In", 0.4991, 0.4938, 0.0857], ["In", 0.7527, 0.7491, 0.0876], ["As", 0.1282, 0.3931, 0.0305], ["As", 0.3689, 0.124, 0.0352], ["As", 0.125, 0.8777, 0.0413], ["As", 0.3719, 0.61, 0.0422], ["As", 0.6298, 0.37, 0.0418], ["As", 0.8827, 0.1351, 0.0393], ["As", 0.6165, 0.885, 0.0534], ["As", 0.8959, 0.6328, 0.0484], ["In", 0.9606, 0.2962, 0.9943], ["In", 0.2853, 0.95, 0.9979], ["In", 0.9854, 0.7733, 0.9982], ["In", 0.3137, 0.568, 0.9718], ["In", 0.507, 0.2474, 0.9979], ["In", 0.763, 0.9789, 0.0137], ["In", 0.5147, 0.7502, 0.0111], ["In", 0.7354, 0.5394, 0.0167], ["O", 0.5953, 0.4604, 0.6827], ["Si", 0.2336, 0.3397, 0.7077], ["O", 0.5112, 0.2977, 0.9447], ["Si", 0.9902, 0.2529, 0.7014], ["Si", 0.8986, 0.6954, 0.4753], ["Si", 0.4034, 0.6575, 0.6767], ["Si", 0.0291, 0.44, 0.8988], ["O", 0.8076, 0.5595, 0.5336], ["N", 0.4763, 0.771, 0.6763], ["Si", 0.3379, 0.4401, 0.6362], ["Si", 0.9349, 0.5119, 0.8127], ["N", 0.6151, 0.1436, 0.4577], ["N", 0.4221, 0.4594, 0.4634], ["O", 0.8002, 0.6045, 0.4642], ["Si", 0.7992, 0.2376, 0.6567], ["Si", 0.1474, 0.908, 0.7576], ["N", 0.4194, 0.4278, 0.8092], ["O", 0.2451, 0.9173, 0.9425], ["N", 0.9171, 0.5059, 0.9176], ["Si", 0.5259, 0.0628, 0.5678], ["O", 0.4217, 0.5084, 0.5288], ["O", 0.7118, 0.0764, 0.7486], ["Si", 0.3186, 0.1483, 0.6527], ["N", 0.3164, 0.2332, 0.6927], ["Si", 0.0946, 0.3627, 0.5214], ["Si", 0.4826, 0.1281, 0.8433], ["O", 0.4732, 0.5938, 0.7167], ["O", 0.5392, 0.1296, 0.8012], ["Si", 0.9, 0.9184, 0.8126], ["Si", 0.8088, 0.6714, 0.71], ["O", 0.759, 0.9802, 0.493], ["N", 0.5701, 0.1962, 0.5809], ["N", 0.9667, 0.3235, 0.5303], ["N", 0.4497, 0.1255, 0.6406], ["O", 0.5437, 0.0468, 0.8721], ["Si", 0.8039, 0.4252, 0.924], ["O", 0.0406, 0.5135, 0.6581], ["Si", 0.1048, 0.4447, 0.7458], ["Si", 0.5112, 0.4378, 0.5027], ["Si", 0.9267, 0.6467, 0.9247], ["N", 0.8044, 0.8374, 0.7992], ["N", 0.115, 0.5691, 0.7241], ["Si", 0.8243, 0.101, 0.7252], ["N", 0.0466, 0.1479, 0.6744], ["O", 0.7045, 0.3054, 0.6339], ["Si", 0.5989, 0.8273, 0.6822], ["Si", 0.4927, 0.3827, 0.8449], ["Si", 0.5383, 0.4656, 0.7245], ["N", 0.6533, 0.6605, 0.9839], ["Si", 0.0844, 0.7187, 0.5785], ["Si", 0.5081, 0.1887, 0.4892], ["N", 0.166, 0.6333, 0.6027], ["N", 0.0015, 0.8659, 0.8418], ["O", 0.8939, 0.7717, 0.6999], ["O", 0.1678, 0.0051, 0.7265], ["N", 0.2652, 0.653, 0.6881], ["Si", 0.7498, 0.3513, 0.8381], ["O", 0.3653, 0.1681, 0.7589], ["Si", 0.4286, 0.0774, 0.7821], ["Si", 0.2498, 0.7205, 0.7986], ["Si", 0.4993, 0.2325, 0.6199], ["O", 0.6681, 0.8523, 0.6429], ["N", 0.8273, 0.8424, 0.9903], ["O", 0.5265, 0.1493, 0.7141], ["O", 0.0245, 0.0366, 0.6094], ["O", 0.4401, 0.9576, 0.7619], ["O", 0.9599, 0.671, 0.572], ["O", 0.6339, 0.8512, 0.8794], ["Si", 0.625, 0.9555, 0.8527], ["N", 0.2403, 0.3986, 0.7528], ["N", 0.6172, 0.534, 0.7578], ["O", 0.0278, 0.6859, 0.8894], ["N", 0.0261, 0.2982, 0.9016], ["O", 0.1799, 0.2848, 0.5464], ["N", 0.7986, 0.3807, 0.4825], ["O", 0.5773, 0.6668, 0.9116], ["Si", 0.7566, 0.5101, 0.4944], ["N", 0.9016, 0.1542, 0.8756], ["Si", 0.5777, 0.6624, 0.7399], ["O", 0.0196, 0.8739, 0.7498], ["Si", 0.1594, 0.5487, 0.6782], ["Si", 0.773, 0.7937, 0.6255], ["N", 0.811, 0.4506, 0.81], ["N", 0.2156, 0.7838, 0.7561], ["N", 0.439, 0.8509, 0.4456], ["O", 0.5136, 0.746, 0.7677], ["O", 0.0999, 0.0775, 0.8661], ["O", 0.0811, 0.2602, 0.83], ["N", 0.8428, 0.4868, 0.6214], ["O", 0.9175, 0.1918, 0.7344], ["O", 0.3874, 0.2002, 0.4733], ["Si", 0.3273, 0.8125, 0.9397], ["O", 0.2377, 0.0438, 0.6592], ["O", 0.4983, 0.5177, 0.9548], ["N", 0.753, 0.7066, 0.5876], ["N", 0.4606, 0.3626, 0.6287], ["N", 0.8468, 0.3073, 0.9496], ["N", 0.8083, 0.7039, 0.9284], ["O", 0.8288, 0.6505, 0.7553], ["O", 0.4767, 0.2521, 0.8572], ["Si", 0.7509, 0.595, 0.6184], ["Si", 0.8267, 0.1127, 0.8361], ["O", 0.7045, 0.6401, 0.8138], ["O", 0.6999, 0.4883, 0.941], ["N", 0.9142, 0.0511, 0.8076], ["Si", 0.1307, 0.6472, 0.9224], ["N", 0.3812, 0.8112, 0.984], ["O", 0.5899, 0.6721, 0.4297], ["O", 0.0681, 0.2577, 0.6076], ["Si", 0.6099, 0.5865, 0.9452], ["O", 0.0153, 0.457, 0.8515], ["N", 0.8535, 0.8141, 0.448], ["O", 0.4614, 0.6744, 0.4866], ["N", 0.2497, 0.6277, 0.4805], ["O", 0.4662, 0.4347, 0.8872], ["N", 0.4213, 0.5555, 0.6432], ["Si", 0.7669, 0.8485, 0.4866], ["N", 0.3707, 0.0554, 0.8261], ["N", 0.7477, 0.1888, 0.5216], ["Si", 0.9569, 0.883, 0.7093], ["Si", 0.0043, 0.1567, 0.6279], ["Si", 0.0055, 0.9134, 0.626], ["O", 0.8732, 0.1771, 0.6245], ["O", 0.2197, 0.4372, 0.8253], ["N", 0.9322, 0.6488, 0.8207], ["O", 0.1337, 0.5131, 0.9118], ["O", 0.7799, 0.681, 0.6527], ["Si", 0.539, 0.4772, 0.6413], ["Si", 0.4788, 0.8557, 0.7881], ["Si", 0.0361, 0.726, 0.8422], ["N", 0.8457, 0.7658, 0.5147], ["N", 0.5467, 0.3073, 0.5135], ["Si", 0.6358, 0.0776, 0.7097], ["Si", 0.8838, 0.2607, 0.9048], ["Si", 0.1306, 0.6234, 0.5067], ["N", 0.0451, 0.9173, 0.6724], ["O", 0.1275, 0.7295, 0.5347], ["Si", 0.3045, 0.4667, 0.7888], ["N", 0.1755, 0.9597, 0.801], ["O", 0.271, 0.2092, 0.6143], ["Si", 0.8149, 0.7048, 0.7971], ["N", 0.2924, 0.6047, 0.7752], ["N", 0.02, 0.6277, 0.4759], ["N", 0.8962, 0.3302, 0.6756], ["O", 0.7647, 0.2265, 0.8233], ["Si", 0.2917, 0.9438, 0.8279], ["Si", 0.6455, 0.2615, 0.5462], ["O", 0.3599, 0.8258, 0.8128], ["N", 0.1299, 0.3611, 0.4752], ["Si", 0.7396, 0.4036, 0.6045], ["N", 0.0907, 0.3359, 0.7153], ["O", 0.4348, 0.8273, 0.9112], ["N", 0.4658, 0.3582, 0.7342], ["O", 0.2229, 0.9167, 0.8654], ["N", 0.2471, 0.4354, 0.6727], ["N", 0.1654, 0.7038, 0.833], ["O", 0.8772, 0.8732, 0.623], ["Si", 0.1896, 0.288, 0.5917], ["Si", 0.0361, 0.1922, 0.8664], ["Si", 0.5642, 0.8002, 0.9127], ["O", 0.6038, 0.9519, 0.7], ["Si", 0.2236, 0.657, 0.7345], ["O", 0.8753, 0.9843, 0.7144], ["Si", 0.5319, 0.7571, 0.4605], ["O", 0.6226, 0.5104, 0.496], ["Si", 0.3738, 0.5747, 0.4911], ["Si", 0.4467, 0.4068, 0.931], ["N", 0.5518, 0.081, 0.5195], ["Si", 0.8352, 0.3093, 0.5239], ["N", 0.6416, 0.5084, 0.6112], ["Si", 0.4262, 0.2315, 0.7243], ["N", 0.0294, 0.4447, 0.7853], ["N", 0.7443, 0.1452, 0.6866], ["Si", 0.6808, 0.0878, 0.4977], ["O", 0.5688, 0.9027, 0.8158], ["Si", 0.1008, 0.3876, 0.8211], ["Si", 0.6815, 0.5137, 0.8009], ["O", 0.3253, 0.4138, 0.9486], ["O", 0.8545, 0.5484, 0.6959], ["N", 0.2477, 0.4173, 0.5987], ["N", 0.2594, 0.6876, 0.9315], ["Si", 0.9128, 0.4705, 0.664], ["N", 0.6702, 0.7258, 0.7114], ["O", 0.6401, 0.8105, 0.4813], ["N", 0.7419, 0.3542, 0.5604], ["O", 0.7365, 0.0222, 0.8498], ["Si", 0.1071, 0.9593, 0.8444], ["Si", 0.1266, 0.0305, 0.684], ["N", 0.1313, 0.5028, 0.5352], ["N", 0.7899, 0.3496, 0.8843], ["Si", 0.1823, 0.5227, 0.5787], ["O", 0.6325, 0.8426, 0.9502], ["Si", 0.7437, 0.7683, 0.9621], ["Si", 0.8414, 0.6786, 0.5522], ["N", 0.0331, 0.6662, 0.9562], ["N", 0.6247, 0.414, 0.831], ["O", 0.076, 0.8367, 0.5986]]}, "definitions": "The barrier for holes is the channel's valence edge less the insulator's, and that for electrons is the insulator's conduction edge less the channel's. By our own rule, the glass's valence edge passes over one filled level for every 20 anions, which in oxides usually puts it 0.2 to 0.7 eV under the highest, and with nitrogen can put it further. Its conduction edge passes over up to as many empty levels that are spread over fewer than ten atoms.", "run_times": ["r²SCAN and HSE06 on the channel's crystal in our DFT code (8 atoms): 52 s on 16 vCPUs (AMD EPYC).", "melt, quench and vibrations of the glass with PET-MAD, 6 runs (125 atoms): 1,807 to 3,124 s each on 4 vCPUs (AMD EPYC).", "r²SCAN relaxation of the glass in our DFT code, 5 runs (125 atoms): 89 to 434 s each on 16 vCPUs (AMD EPYC).", "levels of the glass in our DFT code, once with HSE06 and twice with dielectric-dependent PBE0, 5 runs (125 atoms): 281 to 481 s each on 16 vCPUs (AMD EPYC, Intel Xeon).", "r²SCAN relaxation of the glass in our DFT code, with no result: 279 s on 16 vCPUs (AMD EPYC).", "melt and quench of the insulator on the channel with PET-MAD, 10 runs (285 atoms): 1,287 to 1,804 s each on 16 vCPUs (AMD EPYC).", "r²SCAN relaxation of the stack in our DFT code, 10 runs (285 atoms): 273 to 1,124 s each on 16 vCPUs (AMD EPYC, Intel Xeon)."]}